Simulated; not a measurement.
{"formula": "ZnNiF5", "space_group": "C2/c", "property": "band gap", "method": {"name": "HSE06, without phonons or spin–orbit coupling", "program": "dft", "known_error": "In our tests on 44 magnetic insulators of 3d metals, HSE06 missed the measured gap, mostly an edge of absorption, by 0.7 eV on average, and was usually too wide."}, "notes": ["Whether the gap is direct is judged in the zone of the magnetic cell, which is twice as large as the crystal's primitive cell and folds its bands.", "Excitations within a partly filled d shell can absorb light far below this gap.", "The remaining notes are on the crystal's structure and ground state.", "r²SCAN+U can choose the wrong magnetic order, or give one to a crystal that really has none."], "structure": {"cell": {"a": 8.379, "b": 5.846, "c": 7.504, "beta": 117.64}, "sites": [["Zn", "4e", 0, 0.4667, 0.25], ["Ni", "4a", 0, 0, 0], ["F", "4e", 0, 0.123, 0.25], ["F", "8f", 0.0352, 0.2993, 0.9596], ["F", "8f", 0.239, 0.0482, 0.64]], "relaxed_in": "r²SCAN+U (U = 2.4 eV on Ni)", "starting_structure": "a calculated one from the Materials Project"}, "values": {"band_gap_eV": 3.11, "gap_type": "indirect", "least_direct_gap_eV": 3.26, "sizes_of_the_largest_moments_within_atomic_spheres_μB": {"Ni": 0.88}}, "ground_state": {"method": "r²SCAN+U", "program": "dft", "energy_above_hull_meV_per_atom": 31, "band_gap_eV": 1.28, "magnetic_order": "antiferromagnetic"}, "run_times": {"this_property": ["HSE06 single point with band energies (28 atoms, 24 k-points, bands at 4 k-points, spin-polarised): 95 s on 16 vCPUs (AMD EPYC)."]}}